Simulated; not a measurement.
{"capacitor": "A film of tetragonal (P4mm) PbZr₀.₅Ti₀.₅O₃ (001), 17 cation planes thick, ending in (Zr,Ti)O₂, at the polar bulk's lattice, between TiC(001) electrodes", "model": "It's a periodic stack at 0 K, which starts as one domain with abrupt, coherent interfaces, though the search may move their outermost anions. One slab of the electrode joins the film's top to the next image's bottom, which shorts the capacitor. The cell's area is 31.8 Å², each plane has 2 of the film's cations, and the electrodes are strained onto it. The alloy is one ordered arrangement, with the same composition in every layer, so its gap can differ from a random alloy's. All but three planes at each face of the film move sideways as one, so in its middle the octahedra can't tilt, nor the film polarise in its plane. Each electrode is centred on the fourfold axis of a simple perovskite's cell, and the stack is held to whatever symmetry it has.", "method": "Plane-wave PAW DFT in VASP 6.6.1 at 520 eV, with 3 irreducible k-points, Gaussian smearing of 0.15 eV and no spin. For each face the learned potential PET-MAD proposed structures, from the registries that keep a simple perovskite's fourfold axis, at one orientation of the electrode. The whole stack's atoms and its third cell vector were then relaxed in r²SCAN+rVV10, with PET-MAD proposing the steps. Every other method is a single point on that structure. A barrier is the distance from the Fermi level to the film's band edge, extrapolated to its outermost cations along the straight line of the electrostatic potential at its middle's atoms, whose slope is the field. In a polar (001) fluorite that line is fitted with a tail from each face, which falls to 31% a plane, so its field is the one that the middle would have without the faces' distortions. r²SCAN+rVV10's edges are those of a crystal that repeats the film's middle, on a Γ-centred mesh and without spin–orbit coupling. Each other method's edges are those, moved by its difference from r²SCAN+rVV10 in the bulk. r²SCAN+rVV10, PBEsol, LDA and RPBE, whose gaps are too small, are each self-consistent in the whole stack, as is TASK, whose gap is wider. The values with HSE06's edges keep r²SCAN+rVV10's potential and Fermi level in the stack. HSE06's shift of the bulk's edges is calculated with the PAW file Pb_d, and everything else with Pb_d_GW. The polarisation is the Berry phase of the crystal that repeats the middle, and the displacement field adds the electrons' response to the film's field, by PBEsol's optical permittivity. A layer's offset is null where it lacks a fifth or more of the bulk's anions. A contact is a pair within 1.2 times the sum of its covalent radii, and isn't a bond where anions lie between two metals.", "known_errors": "These ideal interfaces miss our marks against measured ones, which are rough, oxidised and full of defects. Our 52 barriers with HSE06's edges are a mean of 0.6 eV (28%) off, counting three that we couldn't calculate as wholly wrong, and their changes between electrodes 0.47 eV (94%), with 71% of signs right. In GaN the Fermi level always came out too near the valence band, by up to 1.2 eV. In our own tests, HSE06 in the whole stack differed from its edges alone by a mean of 0.15 eV, and by up to 0.7 (25%). An electrode twice as thick moved two stacks' barriers by up to 0.07 eV (3%), and Quantum ESPRESSO matched VASP's PBEsol barriers to a mean of 0.01 eV (under 1%). The barriers' changes on switching also miss our mark. Eight are a mean of 0.7 eV (130%) from measured ones, which is worse than guessing no change. SrRuO₃'s screening length on BaTiO₃ is 2.1 and 3.4 times two measured ones. An electrode twice as thick moved two stacks' changes by 0.05 eV (14 and 10%). Faces of nearly the same energy can have very different barriers, and the search can miss a lower one. Between HfO₂, Hf₀.₅Zr₀.₅O₂ and ZrO₂ on one electrode, beyond the usual shift between those films, 30% of the barriers differed by over 0.25 eV (14% of their mean), and the worst by 2.5 eV, which can reverse the change on switching. So such a difference may come from the face that was found, and not from the film or electrode.", "numerical_checks": "The relaxation took 7 DFT points, and left a largest force of 0.042 eV/Å. A single point with spin ended with no moment over 0.05 µB. A finer k-mesh moves PBEsol's barriers by up to 0.055 eV (2.3% of its gap), and the voltage across the film from -1.087 to -1.052 V (by 3%).", "doubts": ["The electrode is strained by up to 7.7%.", "Some of these results are doubtful; see the notes after them."], "the_film's_bulk": {"lattice": "stress-free", "atoms_in_its_cell": 10, "that_cell's_r²SCAN+rVV10_edges_A": [5.64, 5.64, 4.257], "angles_deg": [90.0, 90.0, 90.0], "gaps_eV": {"r²SCAN+rVV10": 2.8, "PBEsol": 2.39, "LDA": 2.34, "RPBE": 2.49, "TASK": 3.41, "HSE06": 3.51}, "the_polar_phase's_r²SCAN+rVV10_polarisation_across_the_film_uC_per_cm2": 84.5, "its_PBEsol_optical_permittivity": 6.25}, "the_electrodes": {"crystal": "rock-salt TiC", "face": "TiC(001)", "r²SCAN+rVV10_bulk_a_b_c_A": [4.319, 4.319, 4.319], "principal_strains_to_fit_the_film_percent": [-7.7, -7.7], "atomic_planes": 5, "atoms_in_its_first_plane": {"C": 4, "Ti": 4}}, "on_switching": {"about": "The downward state is the upward one inverted. Each electrode keeps one registry in both polarities, but its bonding can change. The effective screening length is ε₀ times the barrier's change over the displacement field's, and is negative where that bonding outweighs the imperfect screening.", "either_electrode": {"electron_barrier_with_the_polarisation_pointing_away_less_towards_it_eV": {"the_methods_agree_in_sign": "yes"}}}, "polarised_upwards": {"outcome": "It stays polar, with 90% of the bulk's polarisation across its middle.", "between_the_outermost_cation_planes_A": 33.72, "barriers_at_the_bottom_and_top_eV": {"HSE06's edges on r²SCAN+rVV10's line-up": {"for_electrons": [1.38], "for_holes": [2.15, 3.42]}, "r²SCAN+rVV10": {"for_electrons": [1.07, -0.2], "for_holes": [1.75, 3.02]}, "PBEsol": {"for_electrons": [0.89, -0.2], "for_holes": [1.52, 2.61]}, "LDA": {"for_electrons": [0.84, -0.21], "for_holes": [1.52, 2.57]}, "RPBE": {"for_electrons": [0.94, -0.2], "for_holes": [1.56, 2.7]}, "TASK": {"for_electrons": [1.33, -0.18], "for_holes": [2.1, 3.61]}, "PBEsol_on_a_finer_k-mesh": {"for_electrons": [0.91, -0.15], "for_holes": [1.5, 2.56]}}, "r²SCAN+rVV10_in_the_middle": {"upward_polarisation_of_its_structure_at_no_field_uC_per_cm2": 75.9, "upward_displacement_field_uC_per_cm2": 73.9, "strain_across_the_film_percent": -0.8}, "r²SCAN+rVV10_cation_planes_from_the_bottom": {"height_A": [0.0, 2.29, 4.22, 6.53, 8.45, 10.76, 12.67, 14.98, 16.9, 19.21, 21.12, 23.44, 25.35, 27.67, 29.57, 31.94, 33.72], "cations'_offset_above_their_layer's_anions_A": [0.37, 0.4, 0.33, 0.42, 0.32, 0.42, 0.32, 0.42, 0.32, 0.42, 0.32, 0.42, 0.32, 0.43, 0.31, 0.47, 0.19], "that_offset_in_the_bulk_A": [0.36, 0.48, 0.36, 0.48, 0.36, 0.48, 0.36, 0.48, 0.36, 0.48, 0.36, 0.48, 0.36, 0.48, 0.36, 0.48, 0.36], "states_at_the_Fermi_level_per_eV_and_cation": [0.0059, 0.0001, 7.8e-05, 3.7e-06, 1.9e-06, 1e-07, 3.5e-07, 1.5e-07, 3.2e-06, 4.5e-06, 6.7e-05, 0.00015, 0.0028, 0.0038, 0.11, 0.0091, 0.21], "cations'_mean_Bader_charge_e": [2.4, 1.41, 2.46, 1.4, 2.46, 1.4, 2.46, 1.4, 2.46, 1.4, 2.46, 1.4, 2.46, 1.4, 2.47, 1.38, 2.32]}, "r²SCAN+rVV10_interfaces": {"bottom": {"outermost_cations_to_the_electrode's_first_plane_A": 2.46, "that_plane's_buckling_A": 0.23, "outermost_non-metals'_heights_beyond_those_cations_A": {"O": [0.37, 0.37, 0.37, 0.37]}, "contacts_from_the_film_to_the_electrode": [{"pair": "O–Ti", "per_nm2": 12.6, "shortest_and_mean_A": [2.01, 2.01]}, {"pair": "Zr–C", "per_nm2": 3.1, "shortest_and_mean_A": [2.46, 2.46]}, {"pair": "Ti–C", "per_nm2": 3.1, "shortest_and_mean_A": [2.52, 2.52]}, {"pair": "Ti–Ti", "per_nm2": 12.6, "shortest_and_mean_A": [3.1, 3.1]}, {"pair": "Zr–Ti", "per_nm2": 12.6, "shortest_and_mean_A": [3.11, 3.11]}], "Bader_charge_of_the_electrode's_nearer_half_e_per_nm2": 2.01, "outermost_non-metals'_mean_Bader_charges_e": {"O": -1.27}, "search": "Of 8 structures relaxed on PET-MAD, no other was distinct and low enough to try in DFT."}, "top": {"outermost_cations_to_the_electrode's_first_plane_A": 2.29, "that_plane's_buckling_A": 0.33, "outermost_non-metals'_heights_beyond_those_cations_A": {"O": [-0.19, -0.19, -0.19, -0.19]}, "contacts_from_the_film_to_the_electrode": [{"pair": "Ti–C", "per_nm2": 3.1, "shortest_and_mean_A": [1.99, 1.99]}, {"pair": "Zr–C", "per_nm2": 3.1, "shortest_and_mean_A": [2.19, 2.19]}, {"pair": "O–Ti", "per_nm2": 12.6, "shortest_and_mean_A": [2.56, 2.56]}, {"pair": "Ti–Ti", "per_nm2": 12.6, "shortest_and_mean_A": [3.06, 3.06]}, {"pair": "Zr–Ti", "per_nm2": 12.6, "shortest_and_mean_A": [3.13, 3.13]}], "Bader_charge_of_the_electrode's_nearer_half_e_per_nm2": -0.22, "outermost_non-metals'_mean_Bader_charges_e": {"O": -1.29}, "search": "Of 8 structures relaxed on PET-MAD, no other was distinct and low enough to try in DFT."}}, "r²SCAN+rVV10_structure": {"formula": "Ti29O52Zr9Pb16C20", "cell_A": [[5.64, 0.0, 0.0], [0.0, 5.64, 0.0], [0.0, 0.0, 47.552]], "only_these_atoms_are_printed": "those from 0.7 Å inside the outermost cations' planes to 3.7 Å outside", "atoms_x_y_z_A": "C 0.00 0.00 -2.61; C 2.82 2.82 -2.61; C 0.00 2.82 -2.52; C 2.82 0.00 -2.46; Ti 4.24 4.22 -2.38; Ti 1.40 4.22 -2.38; Ti 4.24 1.42 -2.38; Ti 1.40 1.42 -2.38; O 1.37 4.19 -0.37; O 1.37 1.45 -0.37; O 4.27 1.45 -0.37; O 4.27 4.19 -0.37; Ti 0.00 2.82 0.00; Zr 2.82 0.00 0.00; O 1.36 4.18 33.53; O 1.36 1.46 33.53; O 4.28 1.46 33.53; O 4.28 4.18 33.53; Zr 2.82 0.00 33.68; Ti 0.00 2.82 33.77; C 0.00 2.82 35.76; C 2.82 0.00 35.87; C 0.00 0.00 36.06; C 2.82 2.82 36.06; Ti 1.41 1.41 36.09; Ti 4.23 1.41 36.09; Ti 1.41 4.23 36.09; Ti 4.23 4.23 36.09"}}, "notes_on_the_results": {"doubts": ["In this stack, in r²SCAN+rVV10 a band edge at a face is past the Fermi level, so carriers have spilled into the film. "]}, "run_times": ["r²SCAN+rVV10 relaxation of the film's bulk crystal in VASP (10 atoms): 1,257 s on 32 vCPUs (AMD EPYC).", "r²SCAN+rVV10, PBEsol, LDA, RPBE, TASK band edges of the film's bulk crystal in VASP (10 atoms): 85 s on 32 vCPUs (Intel Xeon).", "r²SCAN+rVV10, HSE06 band edges of the film's bulk crystal in VASP (10 atoms): 693 s on 32 vCPUs (Intel Xeon).", "r²SCAN+rVV10 Berry phases and PBEsol optical permittivity of the film's bulk crystal in VASP (10 atoms): 936 s on 32 vCPUs (AMD EPYC).", "r²SCAN+rVV10 relaxation of an electrode's bulk crystal in VASP (8 atoms): 642 s on 16 vCPUs (AMD EPYC).", "search for an interface's structure with the learned potential PET-MAD, 2 runs (76 atoms): 38 to 44 s each on 8 vCPUs (AMD EPYC).", "first relaxation of a capacitor with the learned potential PET-MAD (126 atoms): 18 s on 8 vCPUs (Intel Xeon).", "r²SCAN+rVV10 relaxation of a capacitor in VASP, with steps from PET-MAD (126 atoms): 4,387 s on 32 vCPUs (AMD EPYC).", "r²SCAN+rVV10 single point of a capacitor in VASP, with Bader charges by critic2 (126 atoms): 1,439 s on 32 vCPUs (AMD EPYC).", "PBEsol, LDA, RPBE single points of a capacitor in VASP (126 atoms): 1,472 s on 32 vCPUs (AMD EPYC).", "PBEsol single point of a capacitor in VASP (126 atoms): 943 s on 32 vCPUs (AMD EPYC).", "r²SCAN+rVV10 single point of a capacitor with spin in VASP (126 atoms): 2,220 s on 32 vCPUs (Intel Xeon).", "TASK single point of a capacitor in VASP (126 atoms): 1,284 s on 32 vCPUs (AMD EPYC).", "r²SCAN+rVV10 band edges and Berry phase of a crystal that repeats the film's middle in VASP (10 atoms): 122 s on 32 vCPUs (Intel Xeon)."]}